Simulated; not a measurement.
{"fragment": "SiI2", "formula": "SiI2", "face": "C54-TiSi₂(131)", "about": "Part of a network of reactions for the thermal atomic layer deposition of TiSi2 on itself. The slab was cut from the crystal at rev-vdW-DF2's lattice (a = 4.805, b = 8.267, c = 8.541 Å), and is 7.5 Å thick, with its lowest 50% of atoms held and Si and Ti outermost. In rev-vdW-DF2 its surface energy is 10% above that of the lowest face that was tried, (111), at chemical potentials midway between those of the film's equilibria with its two neighbouring solids. In rev-vdW-DF2's tests of this slab with Cl, CO and an adatom, a finer k-mesh than the energies' moved an energy of adsorption by up to 0.01 eV (0.8%), a wider cell (where the site was the same) by 0.008 eV (0.5%), and more held layers by 0.01 eV (0.7%), where the percentages are of those energies' mean size. By rev-vdW-DF2's static energies this ending would take up more Si even at the film's Si-poor limit, so a lone fragment here binds to a face that would probably be partly covered. The film is taken to be this form of the crystal, though it may grow in another, or be amorphous.", "method": "Plane-wave PAW DFT. rev-vdW-DF2 made the structures and vibrations, from starts that learned potentials proposed, and r²SCAN+rVV10, optB88-vdW and RPBE are single points on those structures. optB88-vdW is close kin to rev-vdW-DF2, so their agreement shows little, and RPBE has no dispersion, so it binds large fragments too weakly. A star marks what is adsorbed. Each fragment is alone in its cell on a clean face, where a film that grows is crowded and rough. Energies are electronic, with no zero-point energy unless they say so. The slab is Ti24Si48, with its lowest 36 atoms held, in a cell of 1.11 nm² by 25 Å, with a dipole correction. Its k-mesh is 2×2 shifted for structures and 3×3 shifted for energies, which are extrapolated from a Gaussian smearing of 0.2 eV. Each energy had a search for lower electronic states. rev-vdW-DF2's also tested for a magnet, and the other methods have spin only where it found one. Free molecules and solids were relaxed in rev-vdW-DF2 too, in cells and meshes of their own, and each method has one cutoff for them and the slab. Atoms count as bonded within 1.22 times the sum of their covalent radii plus 0.1 Å, and hollows of different stacking aren't told apart. Wavenumbers are with the slab held still, so by the reduced mass the stretch of a bond to one of its atoms is too low, by up to about half where that atom is much the lighter.", "search": "The learned potential PET-MAD relaxed 112 starts, which were made by docking it at random sites. It then tried 64 changes to the lowest. Another learned potential relaxed 144 more starts. DFT relaxed 5 of the proposed structures.", "known_errors": ["Against 9 binding energies of H, O and small molecules on Ru, Rh and Ir, derived from measurements, the mean absolute error was 0.33 eV (29% of the mean size) in rev-vdW-DF2, 0.49 (43%) in r²SCAN+rVV10, 0.33 (29%) in optB88-vdW and 0.29 (25%) in RPBE. In rev-vdW-DF2, all of them were too strong. RPBE's error is mostly that of NH₃ and two alkanes, which it binds too weakly or not at all. In rev-vdW-DF2, 7 differences between them of over 0.2 eV (0.61 on average) were 25% off, and 100% had the right sign. So rev-vdW-DF2 missed our pass mark (0.2 eV and 25%, with differences under 50% off and 85% right in sign). Trends between faces are barely tested. No measured case had a halogen, a precursor or a large ligand, or was on Mo or a compound.", "A random 75 early fragments were searched again, about three times as hard and from another seed. In rev-vdW-DF2 that found a state over 0.1 eV lower (3% of a mean formation energy) in 6 of them, by at most 0.8 eV. The larger ones among them had had about 50 to 65 starts on PET-MAD, where later ones have 112."], "first_starts_that_became_something_else_on_PET-MAD": {"2 I* + Si*": 57, "SiI* + I*": 41}, "adsorption_energy_eV": {"reaction": "SiI2(g) → SiI2*", "rev-vdW-DF2": -3.09, "r²SCAN+rVV10": -3.36, "optB88-vdW": -3.09, "RPBE": -2.15, "range": "1.21 eV, 41% of their mean size (0.27 eV without RPBE)", "signs": "agree"}, "formation_energy_eV": {"reaction": "2 HI(g) + SiH4(g) → SiI2* + 3 H2(g)", "rev-vdW-DF2": -3.18, "r²SCAN+rVV10": -3.18, "optB88-vdW": -3.21, "RPBE": -2.18, "range": "1.03 eV, 35% of their mean size (0.03 eV without RPBE)", "signs": "agree"}, "desorption": {"about": "Whole, by detailed balance with an ideal gas, assuming that every collision sticks with no barrier, on 15 sites a nm². It may react sooner. The adsorbate's atoms vibrate harmonically on a rigid slab, with imaginary modes and those under 50 cm⁻¹ raised to that, which understates the entropy of what is loosely bound.", "°C": [200, 300, 400], "rev-vdW-DF2_zero_point_change_on_adsorbing_eV": 0.03, "free_energy_of_adsorption_at_10_Pa_eV": {"rev-vdW-DF2": [-1.73, -1.46, -1.19], "r²SCAN+rVV10": [-1.99, -1.72, -1.46], "optB88-vdW": [-1.72, -1.45, -1.19], "RPBE": [-0.79, -0.52, -0.25]}, "log10_rate_constant_per_s": {"rev-vdW-DF2": [-14.7, -9.2, -5.3], "r²SCAN+rVV10": [-17.6, -11.5, -7.3], "optB88-vdW": [-14.7, -9.2, -5.3], "RPBE": [-4.7, -0.9, 1.7], "range": [12.9, 10.6, 9.0], "range_without_RPBE": [2.9, 2.3, 2.0]}}, "in_rev-vdW-DF2": {"bonded": "Si to 1 Si and 1 Ti; I to 1 Ti", "bonds_to_the_slab_Å": {"Si2–Si(s)": [2.39], "Si2–Ti(s)": [2.55], "I3–Ti(s)": [2.83]}, "own_bonds_Å": {"I1–Si2": 2.53, "Si2–I3": 2.65}, "bader_charge_e": -0.45, "bader_charges_e": {"I1": -0.44, "Si2": 0.41, "I3": -0.42}, "work_function_eV": {"clean": 4.38, "with_it": 4.88}, "d_band_centre_of_the_bonded_atoms_when_clean_eV": 0.95, "largest_move_of_a_slab_atom_Å": 0.21, "wavenumbers_cm-1": "19 29 39 50 91 96 222 259 333", "poses_and_their_eV_above_it_on_the_structures_mesh": [["Si to 1 Si and 1 Ti; I to 1 Ti", 0.0], ["Si to 1 Si and 1 Ti; I to 1 Ti", 0.12], ["I to 1 Ti; Si to 2 Si and 2 Ti", 0.17]], "structure_Å": "I1 0.00 0.00 3.81; Si2 -0.11 -1.48 1.75; I3 -1.63 -3.47 2.63; Si(s) -1.15 -0.16 0.05; Ti(s) 1.68 -1.36 -0.06; Ti(s) -2.05 -4.51 0.03"}, "doubts": ["Some of these results are doubtful; see the notes after them."], "notes_on_the_results": {"doubts": ["In DFT 2 of its 5 starts didn't stay whole, and the lowest of those became 2 I* + Si*, so this minimum may be a high and short-lived one, whose energy is no guide to how strongly the face binds it."]}, "run_times": ["a search for a fragment's poses with the learned potential PET-MAD (75 atoms): 421 s on 16 vCPUs (AMD EPYC).", "relaxations with a learned potential, and not DFT (75 atoms): 22 s on one shared H100.", "rev-vdW-DF2 relaxation of a slab, 6 runs (72 to 75 atoms): 31 to 346 s each on 16 vCPUs (AMD EPYC, Intel Xeon).", "rev-vdW-DF2 single point on a slab, with a search for lower electronic states, 3 runs (72 to 75 atoms): 14 to 344 s each on 16 vCPUs (AMD EPYC).", "r²SCAN+rVV10 single point on a slab, with a search for lower electronic states, 2 runs (72 to 75 atoms): 93 to 104 s each on 16 vCPUs (AMD EPYC).", "optB88-vdW single point on a slab, with a search for lower electronic states, 2 runs (72 to 75 atoms): 31 to 68 s each on 16 vCPUs (AMD EPYC).", "RPBE single point on a slab, with a search for lower electronic states, 2 runs (72 to 75 atoms): 40 s each on 16 vCPUs (AMD EPYC, Intel Xeon).", "rev-vdW-DF2 force constants of an adsorbate by finite differences in the DFT code (75 atoms): 408 s on 16 vCPUs (Intel Xeon)."]}